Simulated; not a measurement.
{"formula": "ZrNi4Al2", "space_group": "P2_1/m", "property": "plasma frequency and Fermi velocity", "method": {"name": "r²SCAN", "program": "The DFT code and BoltzTraP2 26.3.1", "known_error": "In our tests on 28 metals, its plasma frequencies missed the measured ones by 13% in the median and were mostly too high, most of all in the magnets Fe and FeSn, at 1.7 and 2.6 times the measured."}, "notes": ["BoltzTraP2 interpolated the bands from 2277 irreducible k-points. The sums over the Fermi surface are at 300 K, without spin–orbit coupling. The plasma frequency is Drude's, unscreened. All electrons are taken to have one mean free path λ, which isn't calculated. Correlations that make electrons heavier are left out."], "values": {"plasma_frequency_eV": 3.28, "rms_fermi_velocity_1e5_m_per_s": 3.22, "resistivity_times_mean_free_path_1e-16_ohm_m2": 15.5, "lowest_plasma_frequency_eV": 2.49, "highest_plasma_frequency_eV": 4.14, "resistivity_times_mean_free_path_along_best_axis_1e-16_ohm_m2": 10.2, "resistivity_times_mean_free_path_along_worst_axis_1e-16_ohm_m2": 26.1}, "structure": {"cell": {"a": 5.125, "b": 4.076, "c": 9.114, "beta": 104.9}, "sites": [["Zr", "2e", 0.1076, 0.25, 0.2531], ["Ni", "2e", 0.1049, 0.25, 0.6431], ["Ni", "2e", 0.5703, 0.25, 0.1835], ["Ni", "2e", 0.5659, 0.25, 0.6855], ["Ni", "2e", 0.8124, 0.25, 0.9524], ["Al", "2e", 0.2978, 0.25, 0.9235], ["Al", "2e", 0.6868, 0.25, 0.455]], "relaxed_in": "r²SCAN", "starting_structure": "a calculated one from the Alexandria database"}, "ground_state": {"method": "r²SCAN", "program": "dft", "energy_above_hull_meV_per_atom": 91, "magnetic_order": "none"}, "notes_on_the_results": {"notes": ["The plasma frequency is 4.14 eV along b, 3.00 at 6° from the normal to the bc plane and 2.49 at 6° from c, with a root mean square of 3.28. On their own k-mesh, these sums have 0.52 states per eV and atom at the Fermi level.", "The resistivity times λ is 10.2 × 10⁻¹⁶ Ω m² along b, 17.8 at 3° from the normal to the bc plane and 26.1 at 3° from c, with a harmonic mean of 15.5."]}, "run_times": {"this_property": ["r²SCAN single point with band energies, 9 runs (14 atoms, 240 k-points): from 13 s (bands at 120 k-points) to 45 s (bands at 847 k-points) on 16 vCPUs, summing to 4.3 min.", "BoltzTraP2, band interpolation and Boltzmann transport, 4 runs (14 atoms, 8 bands): from 3 s (302 irreducible k-points) to 21 s (2,277 irreducible k-points) on 4 vCPUs (Intel Xeon), summing to 33 s.", "Together these used 71 vCPU-minutes."]}}